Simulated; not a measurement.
{"formula": "CaSc5Se6", "space_group": "C2/m", "property": "orbital make-up of the electronic states", "method": {"name": "r²SCAN, with Löwdin's projections of the states", "program": "our DFT code", "known_error": "In our tests on 61 crystals, our DFT code and VASP agreed within 0.05 eV on a centre and 1 point on a share nine times in ten, but another choice of orbitals often changes a share by 10 to 60% of itself, and typically moves a centre by 0.1 eV, or by 0.3 for an early metal's d and 0.7 for a metal's p."}, "notes": ["Our DFT code projects the states on free atoms' orbitals, made orthogonal by Löwdin's method, and our own script averages over energy, so counts and shares are approximate.", "A shell's centre is the mean energy of the middle 80% of its filled states, over all its element's atoms, and its marks are the means around their 10% and 90% points. Its count includes its share of the bonds, so a formally empty shell has one too.", "Energies are from the Fermi level, and states are counted down to −17 eV. A shell may have gaps between its marks, so its centre is a mean and needn't be a level. Weight in a distant band can pull a mark far out, and the centre too.", "Densities of states are of both spins, and are converged to about 5%, except beside narrow peaks and in dips. Those at the Fermi level are averaged over about 0.1 eV, so beside a steep edge they take in its tail.", "The rest of the states lies in shells that aren't named, such as most elements' outer s, or in no orbital, as between the atoms. Most metals' empty p shells aren't projected on, so their neighbours' counts and shares take in part of that weight.", "The empty d shell of Ca is projected on for the shares, and not for the counts.", "The d shells of Ca and Sc are wide enough to take in part of the neighbours' states, so their weight in the filled states and at the Fermi level can be too high.", "These states are calculated without spin–orbit coupling, which would split Se 4p."], "values": {"filled_shells": {"Sc 3d": {"electrons_per_atom": 2.0, "centre_eV": -3.2, "lower_mark_eV": null, "upper_mark_eV": -0.2}, "Se 4p": {"electrons_per_atom": 4.9, "centre_eV": -5.14, "lower_mark_eV": -6.5, "upper_mark_eV": -4.0}}, "states_at_the_fermi_level_per_eV_per_atom": 0.5, "mean_states_per_eV_per_atom_in_ranges_from_the_fermi_level": {"−1.5 to 0 eV": 0.27, "−0.3 to 0 eV": 0.47, "0 to 0.3 eV": 0.59, "0 to 1.5 eV": 1.31}, "shares_at_the_fermi_level_percent": {"Sc 3d": 84, "Se 4p": 6, "Ca 3d": 4, "the rest": 7}, "states_at_the_fermi_level_per_eV_per_atom_of_its_element": {"Ca 3d": 0.24, "Sc 3d": 1.01, "Se 4p": 0.057}}, "structure": {"cell": {"a": 6.76, "b": 11.714, "c": 6.784, "beta": 109.5}, "sites": [["Ca", "2a", 0, 0, 0], ["Sc", "2d", 0, 0.5, 0.5], ["Sc", "4g", 0, 0.3345, 0], ["Sc", "4h", 0, 0.1594, 0.5], ["Se", "4i", 0.258, 0, 0.7487], ["Se", "8j", 0.2434, 0.3284, 0.7427]], "relaxed_in": "r²SCAN", "starting_structure": "a calculated one from the Alexandria database"}, "ground_state": {"method": "r²SCAN", "program": "our DFT code", "energy_above_hull_meV_per_atom": 51, "magnetic_order": "none"}, "notes_on_the_results": {"notes": ["Part of Sc 3d lies far down, among the s bands, which pull its lower mark down to −8.9 eV, so that isn't given as a value.", "Within 1.5 eV of the Fermi level the density of states, per eV and atom and averaged over about 0.1 eV, is highest (2.49) at the upper end of that range. Within 1.5 eV of the Fermi level it is lowest (0.064) at the lower end of that range."]}, "run_times": {"this_property": ["Our DFT code, r²SCAN single point with density of states, 2 runs (12 atoms, 294 k-points, 1,584-point k-mesh for the density of states): 68 s to 2.0 min each on 16 vCPUs.", "Of these, the runs added for the analysis of the shells (methods run: r²SCAN) used 18 vCPU-minutes.", "Of these, the runs added for the analysis of the Fermi level (methods run: r²SCAN) used 32 vCPU-minutes.", "A calculation may also rest on runs that weren't added for it."]}}